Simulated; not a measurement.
{"formula": "Sr3Ag3Al2", "space_group": "Pnma", "property": "Bader charges", "method": {"name": "r²SCAN, with Bader's analysis of the density", "program": "our DFT code", "known_error": "In our tests on over 100 crystals, our DFT code's and VASP's mean charges of an element differed by 0.01 e in the median, and by about 0.3 e at most, in perchlorates, where our DFT code's match a calculation with all the electrons."}, "notes": ["A Bader charge is not an oxidation state: in a salt it's usually smaller, and in an alloy it also counts how the atoms share the space.", "Our own script averages the atoms' charges, and gives any maximum of the density on a bond between two like atoms of a non-metal or metalloid to those atoms.", "Electrons between the atoms, as in an electride, count as an atom's unless the density has a maximum there."], "structure": {"cell": {"a": 8.358, "b": 16.027, "c": 6.553}, "sites": [["Sr", "4c", 0.1503, 0.25, 0.1231], ["Sr", "8d", 0.0138, 0.1046, 0.6411], ["Ag", "4c", 0.3035, 0.25, 0.574], ["Ag", "8d", 0.1557, 0.0397, 0.1006], ["Al", "8d", 0.1427, 0.5957, 0.8665]], "relaxed_in": "r²SCAN", "starting_structure": "a calculated one from the Alexandria database"}, "values": {"mean_charges_e": {"Sr": 1.32, "Ag": -1.55, "Al": 0.35}, "mean_basin_volumes_Å3": {"Sr": 22.1, "Ag": 36.5, "Al": 21.7}}, "ground_state": {"method": "r²SCAN", "program": "our DFT code", "energy_above_hull_meV_per_atom": 16, "magnetic_order": "none"}, "run_times": {"this_property": ["Our DFT code, r²SCAN single point with Bader charges (32 atoms, 96 k-points): 71 s on 16 vCPUs (Intel Xeon)."]}}